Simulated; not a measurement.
{"formula": "Ga4Sb3As", "space_group": "P-43m", "property": "surface energy and band edges", "of": {"face": "(1 0 0)", "termination": "half a plane of SbAs, with 2 Ga at 1.44 Å beneath it as cut"}, "method": {"name": "r²SCAN+rVV10 on a slab, with HSE06 for the band edges that are marked so", "program": "dft", "known_error": "In our tests on ten faces, ionisation energies were on average 0.4 eV off in HSE06 and 0.8 in r²SCAN, and up to 1.1 and 1.7 too low (MgO), and seven faces' affinities 0.3 and 0.4 eV off on average, and up to 0.9 and 1.2; the surface energy is untested."}, "notes": ["The cut leaves half of one plane on each side, and a face that ends in a whole plane can have very different values.", "The cut breaks 5.6 Ga–As (2.50 Å) and 5.6 Ga–Sb (2.63 Å) bonds per nm², for the two new faces together.", "The slab is bare and stoichiometric. A learned potential (PET-OMat) chose its cut and starting positions, from which r²SCAN+rVV10 relaxed it, with its middle held. A reconstruction may have been missed.", "The remaining notes are on the crystal's structure and ground state.", "With spin–orbit coupling a gap in r²SCAN+rVV10 is usually too narrow, so it needn't be nearer the real one than the gap without."], "caution": "Some of these results are doubtful; see the notes after them.", "values": {"surface_energy_J_per_m2": 0.93, "ionisation_energy_eV": 4.78, "electron_affinity_eV": 4.66, "ionisation_energy_hse06_eV": 4.91, "electron_affinity_hse06_eV": 4.44, "gap_at_face_eV": 0.12, "tensile_surface_stress_averaged_over_directions_N_per_m": 0.9, "outer_atoms_move_out_from_slab_middle_A": {"Sb": 0.17, "As": -0.06}}, "structure": {"cell": {"a": 5.993}, "sites": [["Ga", "4e", 0.241, 0.241, 0.241], ["Sb", "3c", 0, 0.5, 0.5], ["As", "1a", 0, 0, 0]], "relaxed_in": "r²SCAN+rVV10", "starting_structure": "an ordered model of a disordered alloy, made by putting other elements into a structure from the Materials Project or the Crystallography Open Database and relaxing it with the learned potential PET-OMat", "slab": {"atoms": 64, "thickness_A": 24.0, "surface_cell": {"a": 5.99, "b": 11.99, "gamma": 90.0}}}, "ground_state": {"method": "r²SCAN+rVV10", "program": "dft", "energy_above_hull_meV_per_atom": 24, "magnetic_order": "none"}, "notes_on_the_results": {"notes": ["Relaxing forms new Sb–As bonds of 2.72 Å.", "It moves Ga atoms by up to 1.5 Å, so the values are of a face that has rearranged, and may no longer end as it was cut.", "The values leave out spin–orbit coupling, which takes the crystal's gap from 0.12 to 0.00 eV, and can move both band edges. If it inverts the bands, the real face may have states that cross the gap.", "Another cut of this face gives 0.86 J/m².", "The remaining notes are on the crystal's structure and ground state.", "In r²SCAN+rVV10, a gap as narrow as this crystal's is often half the real one, or less."]}, "run_times": {"this_property": ["The learned potential PET-OMat, first guess at the structure, which DFT may not use (8 atoms): 16 s on 4 vCPUs (Intel Xeon).", "The learned potential PET-OMat, screening and relaxations of candidate slabs, 4 runs (at most 128 atoms): from 58 s (1 face) to 2.8 min (9 faces) on 16 vCPUs, summing to 5.8 min.", "r²SCAN+rVV10 single point, 26 runs: from 15 s (32 atoms, 6 k-points, cell with vacuum) to 4.1 min (80 atoms, 28 k-points, cell with vacuum) on 16 vCPUs, summing to 33 min.", "r²SCAN+rVV10 single point, 9 runs: from 12 s (8 atoms, 160 k-points) to 93 s (8 atoms, 1,120 k-points) on 4 vCPUs (AMD EPYC), summing to 6.2 min.", "r²SCAN+rVV10 relaxation in a fixed cell, 10 runs (cell with vacuum): from 29 s (24 atoms, 12 k-points, 4 steps) to 6.1 min (64 atoms, 4 k-points, 32 steps) on 16 vCPUs (AMD EPYC), summing to 21 min.", "r²SCAN+rVV10 single point with band energies, 5 runs (cell with vacuum): from 78 s (40 atoms, 20 k-points, bands at 22 k-points) to 4.6 min (96 atoms, 9 k-points, bands at 12 k-points) on 16 vCPUs (AMD EPYC), summing to 13 min.", "r²SCAN+rVV10 single point with band energies (8 atoms, 5×5×5 k-mesh, bands at 1 k-point): 7 s on 4 vCPUs (AMD EPYC).", "HSE06 single point with band energies, 2 runs (8 atoms, 5×5×5 k-mesh): 42 s (bands at 2 k-points) and 42 s (bands at 3 k-points) on 16 vCPUs (AMD EPYC).", "HSE06 single point, 2 runs (6 k-points, cell with vacuum): 8.5 min (24 atoms) and 21 min (32 atoms) on 16 vCPUs (AMD EPYC).", "HSE06 single point, 3 runs (cell with vacuum): from 22 min (48 atoms, 6 k-points) to 2.2 h (64 atoms, 4 k-points) on 32 vCPUs, summing to 3.0 h.", "Together these used 124 vCPU-hours.", "These runs were for 8 cuts of its faces together."]}}